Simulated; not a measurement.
{"formula": "La2Co", "space_group": "C2/m", "property": "optical response and colour of a metal", "method": {"name": "r²SCAN", "program": "dft", "known_error": "In our tests on 21 metals, its reflectance near 633 nm missed the measured one by 4 percentage points in the median, but by 19 to 28 in copper, TiN and AuAl₂, and in an earlier test by 38 in VN."}, "notes": ["The spectrum is that of independent particles, without local fields or spin–orbit coupling. The free electrons' damping isn't calculated, but taken as 0.1 eV. The transitions between bands are smeared by 0.1 eV, and their lifetimes, which would smooth peaks and dips, are left out.", "A reflectance is a flat surface's at normal incidence, and the colour is that of its mirror reflection in daylight. They and ε are means over polarisations. The film is free-standing and has that mean ε, and the sunlight is AM1.5G. The sphere is far smaller than the wavelength, and a value for a range is a mean over photon energy.", "The lowest plasmon is taken as the first energy at which ε₁ rises through zero with an ε₂ under 2, or under 5 if that zero is sharp. The strongest peak of energy loss can lie far higher. Over 8 eV ε₁ often grazes zero, so the plasmon can be many eV wide, and another zero could have counted. Its energy hasn't been tested against measurement.", "The remaining notes are on the crystal's structure and ground state.", "r²SCAN puts the magnetic metals Cr, Fe and Co too low in energy beside many of their compounds, so one that has been made can seem unstable, most of all where that element is among its competing phases."], "caution": "The crystal's structure or ground state is in some doubt; see the notes after the results.", "structure": {"cell": {"a": 13.528, "b": 3.846, "c": 8.865, "beta": 131.97}, "sites": [["La", "4i", 0.0596, 0, 0.2624], ["La", "4i", 0.285, 0, 0.2117], ["Co", "4i", 0.4102, 0, 1.0107]], "relaxed_in": "r²SCAN", "starting_structure": "a calculated one from the Alexandria database"}, "values": {"unscreened_plasma_energy_of_free_electrons_eV": 2.82, "least_unscreened_plasma_energy_over_polarisations_eV": 1.83, "polarisation_of_plasmon_and_onset": "in the direction in which the crystal conducts best", "lowest_plasmon_eV": 11.16, "interband_onset_eV": null, "reflectance_percent": {"450 nm": 58, "550 nm": 58, "633 nm": 57, "650 nm": 56}, "permittivity_at_633_nm": {"ε1": 0.27, "ε2": 25}, "interband_ε2": {"0.5 eV": 54, "0.75 eV": 51, "1 eV": 37, "1.25 eV": 31, "1.5 eV": 27, "2 eV": 24, "3 eV": 15, "5 eV": 5.4}, "colour_CIELAB": {"L*": 80, "a*": 0, "b*": 0, "C*": 0}, "sunlight_absorbed_by_an_opaque_piece_percent": 41, "daylight_through_a_10_nm_film_percent": 20, "width_of_hyperbolic_range_eV": 0.0, "absorption_of_a_small_sphere_in_water_um2_per_um3": {"400 to 700 nm": 14, "700 to 1350 nm": 4.7}, "mean_interband_ε2_from_800_to_2500_nm": 40}, "ground_state": {"method": "r²SCAN", "program": "dft", "energy_above_hull_meV_per_atom": 59, "magnetic_order": "none"}, "notes_on_the_results": {"notes": ["The free electrons' plasma energy is 2.82 eV (3.5 along b, 2.9 at 60° from c and 1.8 at 18° from a). The plasmon is given for light polarised in the direction in which the crystal conducts best. That polarisation's ε₁ first rises through zero at 0.64 eV, but with an ε₂ of 58 that is too damped to count as a plasmon. The lowest zero that is sharp, or has little loss, is the plasmon at 11.16 eV.", "For light polarised in the direction in which the crystal conducts best, the ε₂ of the transitions between bands is already over 1 at 0.3 eV, the lowest energy that is looked at, so no onset is given. A clear window, in which it stays under 1 just above the plasmon, is looked for only where the plasmon lies under 5 eV.", "At 633 nm, by axis, ε is −2.8 + 29i along b, 0.13 + 24i at 26° from a and 3.5 + 21i at 16° from c. Depending on the polarisation, the reflectance runs from 52 to 61%, a contrast of 9 points.", "The absorption of a small sphere of it in water has no strong, clear peak between 0.5 and 5 eV, but rises to 97 μm² per μm³ by 5 eV. The sphere's plasmon needs ε₁ near −3.5 and a small ε₂.", "From 0.99 eV to 2.43 eV, ε₁ is negative for one polarisation and positive for another, and that is the widest of several such stretches. But to count as hyperbolic it has to be larger in size than ε₂ in both, and no such range is 0.05 eV wide. Within that stretch it comes nearest at 2.16 eV, where ε is −7.3 + 25i along b and 3.4 + 20i at 3° from c.", "Local fields would change ε most for light polarised perpendicular to its layers. r²SCAN misplaces the f levels of La, so the transitions from or to them are unreliable.", "The remaining notes are on the crystal's structure and ground state.", "The crystal's relaxation moved far from the starting structure.", "Another structure of this formula, one from Alexandria in space group Pnma, lies 29 meV per atom below the crystal."]}, "run_times": {"this_property": ["r²SCAN single point with independent-particle optics (6 atoms, 375 k-points, 145 bands, k·p interpolation between the k-points): 3.2 min on 4 vCPUs (Intel Xeon)."]}}